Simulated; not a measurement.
{"formula": "PbLuCuS3", "space_group": "Cmcm", "property": "spin–orbit splittings at the band edges", "method": {"name": "r²SCAN with spin–orbit coupling", "program": "dft", "known_error": "In our tests on 11 semiconductors with no atom heavier than tellurium, r²SCAN's split-off energies were typically 5% under the measured ones (in Carrier and Wei, arXiv:cond-mat/0403409), while its gaps are usually too narrow, and its spin splittings have had only one test against measurement (Sakano et al., arXiv:1205.3005)."}, "notes": ["The bands, and so the gap, were made self-consistent with spin–orbit coupling, with no atom moved.", "The crystal has an inversion, which with time reversal keeps every level twofold, so no band's spins are split.", "Coordinates of k are in the reciprocal axes of the conventional cell.", "The remaining notes are on the crystal's structure and ground state.", "r²SCAN puts Cu's and Ag's filled d levels too high, so such a compound's gap is typically 0.6 to 1.1 eV too narrow, and can close.", "With spin–orbit coupling a gap in r²SCAN is usually too narrow, so it needn't be nearer the real one than the gap without."], "structure": {"cell": {"a": 3.87, "b": 12.977, "c": 10.029}, "sites": [["Pb", "4c", 0, 0.2484, 0.25], ["Lu", "4a", 0, 0, 0], ["Cu", "4c", 0, 0.5312, 0.25], ["S", "4c", 0, 0.9256, 0.25], ["S", "8f", 0, 0.3647, 0.5638]], "relaxed_in": "r²SCAN", "starting_structure": "a calculated one from the Materials Project"}, "values": {"r²SCAN_gap_without_the_coupling_eV": 1.69, "r²SCAN_gap_with_the_coupling_eV": 1.33, "valence_top_at": "zone-boundary point k = (0, 1, 0)", "conduction_bottom_at": "near k = (0.39, 1, 0)", "valence_spin_splitting_meV": 0, "valence_spin_splitting_coefficient_α_eV_Å": 0, "conduction_spin_splitting_meV": 0, "conduction_spin_splitting_coefficient_α_eV_Å": 0}, "ground_state": {"method": "r²SCAN", "program": "dft", "energy_above_hull_meV_per_atom": 0, "magnetic_order": "none"}, "notes_on_the_results": {"notes": ["Without the coupling, neither edge is a threefold level that lies clear of the other bands, so no split-off energy is given.", "The remaining notes are on the crystal's structure and ground state.", "The crystal's relaxation began in space group Cmc2_1 with 12 atoms in the primitive cell, and ended within 0.03 Å of the higher symmetry of space group Cmcm."]}, "run_times": {"this_property": ["r²SCAN+SOC single point with band energies (12 atoms, 48 k-points, with a search for the band edges over many further k-points): 27 s on 16 vCPUs (Intel Xeon)."]}}